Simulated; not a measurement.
{"formula": "Pd4AgAu", "space_group": "Cmmm", "property": "Mössbauer parameters", "of": {"nucleus": "197Au"}, "method": {"name": "r²SCAN", "program": "dft", "known_error": "Those of linear gold(I) were 11 to 38% too small, and those of square-planar gold(III) up to 1.9 mm/s off, most of all where the measured one is near zero."}, "notes": ["Spin–orbit coupling is left out, which can move the gradients at and beside Au. In our tests it moved some heavy elements' by next to nothing, and Bi's in Bi₂Se₃ by over half."], "structure": {"cell": {"a": 3.948, "b": 12.048, "c": 3.959}, "sites": [["Pd", "4i", 0, 0.331, 0], ["Pd", "4j", 0, 0.1697, 0.5], ["Ag", "2a", 0, 0, 0], ["Au", "2c", 0.5, 0, 0.5]], "relaxed_in": "r²SCAN", "starting_structure": "a calculated one from the Alexandria database"}, "values": {"sites": {"Au": {"isomer_shift_mm_per_s": null, "quadrupole_splitting_mm_per_s": -0.34, "Vzz_1e21_V_per_m2": -3.0, "asymmetry": 0.63, "Vzz_axis": "along b"}}}, "ground_state": {"method": "r²SCAN", "program": "dft", "energy_above_hull_meV_per_atom": 14, "magnetic_order": "none"}, "notes_on_the_results": {"notes": ["The parameters are for atoms at rest. Velocities are for the γ ray of 77.3 keV. The splitting has the sign of eQVzz, for the ground level's tabulated quadrupole moment Q of +547 mb (Stone, IAEA, INDC(NDS)-0833, 2021).", "At Au the isomer shift comes out as +0.96 mm/s.", "At Au, a coarser mesh of k-points changes the quadrupole splitting by 0.02 mm/s.", "By Löwdin's projections in the DFT code, Au's d orbitals hold 9.75 electrons, and dxy + dx²−y² − (dxz + dyz)/2 − dz² is +0.02, with z along the axis of Vzz. These counts move charge from anions to cations, so they compare only between sites with like neighbours, and to about 0.03 electron. A positive imbalance makes Vzz more positive, but uneven p orbitals, which aren't counted, often outweigh it.", "The isomer shift is against a source in Pt, from the density at the nucleus by a straight line that is fitted to the measured shifts of 12 sites. It misses those by nearly a fifth of their range, so the shift isn't given as a value."]}, "run_times": {"this_property": ["r²SCAN single point with electric field gradients (6 atoms, 4,200 k-points): 1.9 min on 4 vCPUs (Intel Xeon).", "r²SCAN single point with electric field gradients on a coarser k-mesh as a check (6 atoms, 2,080 k-points): 69 s on 4 vCPUs (Intel Xeon).", "r²SCAN single point (6 atoms, 972 k-points): 20 s on 4 vCPUs (AMD EPYC).", "Together these used 14 vCPU-minutes."]}}